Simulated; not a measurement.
{"material": "amorphous SiO₂/largely crystalline HfO₂ with an oxide layer of 50% Dy and 50% Y", "family": "dipole layers between amorphous silica and largely crystalline hafnia", "design": {"dopant": "Dy", "codopant": "Y", "share": 50}, "added_cations_1e14_per_cm2": {"Dy": 3.63, "Y": 3.63}, "method": "Learned potentials made this structure. NEP89 quenched the two films, and PET-MAD relaxed them, and then, with every mass set to 25 u, melted the middle of the stack at 5000 K, held it at 3200 K for 4.5 ps, cooled it to 1400 K in 9 ps and then to 100 K, and relaxed it. r²SCAN in our DFT code at 500 eV (PAW, Γ point, dipole correction) then relaxed it for up to 12 steps, towards 0.12 eV/Å. Atoms tagged 0 stayed where the potentials put them, and those tagged 2 moved as one body. The undoped stacks' and crystalline oxides' values were calculated beforehand in our DFT code, with the same PAW files. A threshold shift is the vacuum step of a blank, which is the same stack with a layer of HfO₂, less this stack's. The learned potential is poor for open 4f shells, so it melted Y in place of Dy, and only the DFT relaxation tells the two apart. There Dy is trivalent, with its 4f electrons held in the core, so their levels are left out of the gap.", "check_against_measurements": "This method missed its check: for six elements, differences between mean shifts were 0.32 V off, where 0.25 was allowed and predicting no change gives 0.44. That supports a large change's direction, and not its size. The other quantities are unchecked. Measured with Dy alone, in other stacks: about −0.25 V from a 1 nm cap, of which an unknown share reached the interface (Van Elshocht et al., Journal of Vacuum Science and Technology B 27, 209, 2009). Measured with Y alone, in other stacks: −0.14 V for 0.1 nm of its oxide, and −0.22 V for 0.7 nm (Zheng et al., IEEE Transactions on Electron Devices, 2022).", "limits": "There is no silicon channel, gate metal or fixed charge, and the layer was put at the interface by hand. The potentials have no explicit long-range electrostatics. PET-MAD's energies favour large dipoles more than r²SCAN's do, so it probably exaggerates differences between layers. The slab's free faces can set its gap. The melt's height is fixed by an assumed volume for each oxide, which the added thickness mostly repeats.", "note": "This is one small glass. Its step scatters from glass to glass by 0.6 to 1.2 V, depending on the layer, so only the mean of many is a prediction. A state's shares are as our DFT code divides it among the atoms, and another division would give other shares.", "caution": "Some of these results are doubtful; see the notes after them.", "zero_of_the_shifts": "The blank only adds HfO₂ to HfO₂, which should shift nothing, yet its vacuum step lies 0.26 ± 0.05 V from that of the stack with no layer, for an unknown cause. So the zero of these shifts is unsure by about that much, and those from the blank were mostly more negative than the measured ones.", "threshold_shift_of_all_cells_V": {"mean": -0.301, "standard_error": 0.07, "cells": 128, "mean_from_the_stack_with_no_layer": -0.036}, "r2SCAN": {"vacuum_step_hafnia_less_silica_eV": -1.481, "slab_gap_eV": 4.241, "highest_filled_state_shares": {"O": 0.95, "Si": 0.02, "Hf": 0.01, "Dy": 0.01, "Y": 0.01}, "lowest_empty_state_shares": {"O": 0.39, "Si": 0.0, "Hf": 0.61, "Dy": 0.0, "Y": 0.0}, "threshold_shift_V": -0.424, "largest_force_left_eV_per_angstrom": 0.101, "dopants": {"Dy": {"effective_coordination_number": 5.32, "oxygen_bond_angstrom": 2.259, "share_of_its_oxygens_on_Si": 0.35, "share_of_its_oxygens_on_Hf": 0.75}, "Y": {"effective_coordination_number": 5.55, "oxygen_bond_angstrom": 2.289, "share_of_its_oxygens_on_Si": 0.65, "share_of_its_oxygens_on_Hf": 0.3}}, "Si_O_Si_bridges": 41, "oxygens_on_one_Si": 14, "O_O_bonds": 0}, "structure_from_the_learned_potentials": {"cell_angstrom": [10.5, 10.5, 29.0], "elements": "O O O O O Si O Si O O O O Si O Si O Si O Si O O O O Si O Si Si Si O Si O O O Si O Si Si O Si Si O O Si O O Si O Si O O O O O O O Si Si O O O O Si O O O O O O Si O O Si O Hf O O O O Hf Hf O O Hf O O Hf O O Hf O Hf O O O O O Hf O Hf O O O O O O O Hf O O O Hf Hf Hf O O Hf O Hf Hf O O O Hf Hf Hf O O O O O O Hf Hf Hf O O Hf O O O O O O Hf Dy O O O O Y O O Dy O Y O O Y Dy Y Dy O O O", "tags": "00010111010101100110000000010110111000000010110111001100010111111011110112222121121122112121222212112222122121122112121222111122211211121111121211111111111111111111", "positions_angstrom": [[1.98, 3.914, 7.859], [7.871, 2.614, 7.977], [5.545, 5.747, 6.481], [5.37, 8.427, 10.393], [4.013, 0.08, 5.901], [1.51, 1.552, 12.011], [7.286, 3.795, 9.954], [0.148, 5.892, 11.042], [9.98, 6.447, 5.099], [3.684, 7.504, 18.409], [4.756, 4.007, 8.249], [7.058, 10.422, 12.119], [0.583, 4.335, 8.589], [7.428, 9.721, 9.53], [4.365, 9.486, 11.073], [0.914, 9.46, 8.838], [7.845, 2.907, 6.362], [0.293, 2.55, 12.188], [2.082, 10.392, 9.443], [8.814, 4.104, 5.841], [8.344, 1.584, 5.526], [6.611, 7.559, 8.158], [1.002, 4.284, 5.445], [5.262, 9.753, 6.517], [1.362, 9.98, 6.325], [8.335, 0.04, 6.049], [10.143, 5.045, 5.94], [10.209, 3.813, 13.099], [5.351, 8.254, 5.894], [4.608, 5.853, 12.226], [1.532, 0.447, 13.238], [2.798, 0.661, 8.152], [0.368, 7.482, 11.52], [8.074, 10.413, 10.898], [3.015, 2.175, 12.129], [9.176, 7.733, 5.738], [5.084, 4.227, 6.679], [10.095, 8.07, 7.034], [2.203, 3.553, 6.271], [0.196, 9.522, 7.39], [6.27, 3.27, 6.111], [4.989, 9.603, 8.104], [4.491, 1.877, 11.446], [9.394, 0.018, 7.304], [8.586, 1.408, 10.322], [5.605, 4.084, 9.7], [2.123, 1.965, 5.966], [2.293, 0.387, 14.751], [9.349, 9.531, 11.454], [5.428, 5.398, 10.715], [6.756, 10.362, 6.388], [8.835, 9.25, 5.12], [4.221, 9.479, 12.663], [4.648, 0.512, 10.601], [10.26, 2.956, 8.761], [2.582, 0.539, 6.553], [6.294, 7.138, 6.611], [2.852, 9.286, 10.422], [7.734, 7.048, 5.93], [3.774, 1.016, 14.595], [9.164, 5.826, 10.477], [9.627, 8.245, 12.45], [5.906, 6.329, 13.105], [3.422, 6.903, 12.089], [1.457, 0.924, 10.52], [10.331, 5.324, 7.542], [4.722, 2.957, 10.342], [1.061, 5.188, 9.889], [8.615, 2.705, 9.367], [4.098, 4.503, 12.895], [3.7, 4.014, 5.863], [6.153, 8.854, 9.038], [3.264, 2.331, 18.122], [1.858, 7.295, 22.373], [5.356, 0.612, 23.901], [0.108, 0.925, 22.074], [5.355, 3.419, 23.839], [5.346, 2.807, 20.077], [8.859, 2.045, 22.368], [4.294, 3.027, 14.171], [0.143, 2.138, 18.056], [1.856, 0.612, 23.896], [3.369, 3.489, 19.813], [0.45, 5.126, 12.442], [5.359, 8.672, 23.847], [5.359, 7.296, 22.377], [3.344, 9.967, 17.858], [1.785, 7.55, 20.161], [3.609, 9.96, 23.472], [6.621, 4.731, 18.319], [0.11, 9.962, 23.47], [3.865, 4.933, 18.466], [3.607, 0.926, 22.081], [8.858, 5.86, 23.898], [5.353, 5.858, 23.9], [7.112, 8.704, 21.896], [1.912, 0.784, 18.352], [0.108, 6.178, 22.079], [8.999, 0.775, 17.891], [5.42, 9.991, 19.743], [1.856, 5.858, 23.894], [3.607, 6.179, 22.078], [1.854, 3.419, 23.833], [7.107, 6.18, 22.085], [5.466, 2.009, 12.692], [3.601, 3.448, 21.883], [0.105, 4.708, 23.463], [1.895, 10.084, 20.022], [0.107, 8.699, 21.892], [8.69, 10.013, 19.449], [0.136, 3.58, 19.64], [3.604, 4.709, 23.465], [5.356, 2.044, 22.372], [8.983, 2.26, 20.253], [8.768, 6.886, 16.337], [7.109, 9.962, 23.477], [5.874, 2.725, 15.262], [1.856, 2.044, 22.365], [7.035, 8.887, 19.865], [1.861, 8.67, 23.842], [8.856, 3.42, 23.837], [0.103, 3.45, 21.88], [1.876, 6.297, 18.44], [5.386, 6.333, 18.392], [0.123, 8.869, 19.769], [0.34, 9.958, 18.006], [7.106, 3.453, 21.886], [7.108, 0.93, 22.087], [8.859, 8.671, 23.85], [7.096, 7.572, 18.323], [0.007, 7.402, 18.336], [7.106, 4.71, 23.47], [7.321, 3.29, 19.665], [3.665, 9.024, 19.751], [8.861, 7.539, 20.238], [8.862, 0.613, 23.898], [8.765, 6.404, 18.322], [1.789, 4.783, 20.034], [5.304, 6.565, 16.431], [3.397, 3.698, 15.794], [7.35, 2.035, 18.075], [3.616, 8.702, 21.891], [8.828, 10.156, 16.356], [8.859, 7.298, 22.378], [3.787, 8.333, 16.328], [1.77, 2.194, 20.184], [2.348, 9.268, 14.914], [8.91, 4.72, 19.487], [5.402, 7.41, 20.272], [7.594, 5.462, 11.815], [0.212, 3.617, 14.598], [0.013, 8.571, 13.776], [1.314, 3.359, 16.314], [5.724, 8.938, 15.182], [10.43, 8.478, 16.114], [1.869, 7.137, 16.581], [8.362, 7.358, 12.887], [2.123, 8.442, 12.743], [5.176, 3.142, 17.192], [6.887, 7.187, 14.971], [5.841, 0.126, 13.861], [0.572, 4.776, 17.868], [1.575, 1.08, 16.018], [8.632, 3.976, 12.892]]}, "structure_after_r2SCAN": {"cell_angstrom": [10.5, 10.5, 29.0], "elements": "O O O O O Si O Si O O O O Si O Si O Si O Si O O O O Si O Si Si Si O Si O O O Si O Si Si O Si Si O O Si O O Si O Si O O O O O O O Si Si O O O O Si O O O O O O Si O O Si O Hf O O O O Hf Hf O O Hf O O Hf O O Hf O Hf O O O O O Hf O Hf O O O O O O O Hf O O O Hf Hf Hf O O Hf O Hf Hf O O O Hf Hf Hf O O O O O O Hf Hf Hf O O Hf O O O O O O Hf Dy O O O O Y O O Dy O Y O O Y Dy Y Dy O O O", "tags": "00010111010101100110000000010110111000000010110111001100010111111011110112222121121122112121222212112222122121122112121222111122211211121111121211111111111111111111", "positions_angstrom": [[1.98, 3.914, 7.859], [7.871, 2.614, 7.977], [5.545, 5.747, 6.481], [5.385, 8.4, 10.375], [4.013, 0.08, 5.901], [1.498, 1.48, 11.983], [7.211, 3.686, 9.985], [0.167, 5.756, 11.008], [9.98, 6.447, 5.099], [3.824, 7.179, 18.142], [4.756, 4.007, 8.249], [7.119, 10.365, 12.11], [0.583, 4.335, 8.589], [7.419, 9.735, 9.498], [4.367, 9.447, 11.044], [0.914, 9.46, 8.838], [7.845, 2.907, 6.362], [0.297, 2.505, 12.114], [2.108, 10.358, 9.42], [8.814, 4.104, 5.841], [8.344, 1.584, 5.526], [6.611, 7.559, 8.158], [1.002, 4.284, 5.445], [5.262, 9.753, 6.517], [1.362, 9.98, 6.325], [8.335, 0.04, 6.049], [10.143, 5.045, 5.94], [10.253, 3.738, 13.086], [5.351, 8.254, 5.894], [4.648, 5.768, 12.219], [1.481, 0.326, 13.156], [2.798, 0.661, 8.152], [0.324, 7.376, 11.345], [8.095, 10.394, 10.862], [3.009, 2.096, 12.167], [9.176, 7.733, 5.738], [5.084, 4.227, 6.679], [10.095, 8.07, 7.034], [2.203, 3.553, 6.271], [0.196, 9.522, 7.39], [6.27, 3.27, 6.111], [4.989, 9.603, 8.104], [4.45, 1.82, 11.37], [9.394, 0.018, 7.304], [8.611, 1.388, 10.31], [5.556, 4.023, 9.703], [2.123, 1.965, 5.966], [2.276, 0.187, 14.633], [9.379, 9.481, 11.343], [5.42, 5.338, 10.709], [6.756, 10.362, 6.388], [8.835, 9.25, 5.12], [4.202, 9.425, 12.619], [4.602, 0.465, 10.52], [10.26, 2.956, 8.761], [2.582, 0.539, 6.553], [6.294, 7.138, 6.611], [2.857, 9.215, 10.377], [7.734, 7.048, 5.93], [3.738, 0.832, 14.479], [9.21, 5.476, 10.426], [9.628, 8.162, 12.285], [5.957, 6.262, 13.055], [3.433, 6.785, 12.091], [1.499, 0.9, 10.485], [10.331, 5.324, 7.542], [4.562, 2.952, 10.305], [1.151, 5.145, 9.879], [8.62, 2.694, 9.365], [4.184, 4.408, 12.899], [3.7, 4.014, 5.863], [6.153, 8.854, 9.025], [3.292, 2.023, 17.893], [1.957, 6.873, 22.118], [5.455, 0.19, 23.646], [0.207, 0.503, 21.819], [5.454, 2.997, 23.583], [5.398, 2.384, 19.812], [8.958, 1.623, 22.113], [4.288, 2.837, 14.063], [0.196, 1.879, 17.866], [1.955, 0.19, 23.641], [3.435, 3.15, 19.575], [0.474, 5.077, 12.45], [5.458, 8.25, 23.592], [5.458, 6.874, 22.122], [3.411, 9.654, 17.65], [1.917, 7.173, 19.92], [3.708, 9.538, 23.217], [6.581, 4.224, 18.034], [0.208, 9.54, 23.215], [3.91, 4.627, 18.267], [3.706, 0.504, 21.825], [8.957, 5.437, 23.643], [5.452, 5.436, 23.645], [7.211, 8.282, 21.64], [1.981, 0.467, 18.178], [0.206, 5.756, 21.823], [9.083, 0.417, 17.689], [5.568, 9.537, 19.462], [1.955, 5.436, 23.639], [3.706, 5.757, 21.823], [1.953, 2.997, 23.578], [7.206, 5.758, 21.83], [5.486, 1.922, 12.554], [3.7, 3.026, 21.628], [0.204, 4.286, 23.208], [1.995, 9.711, 19.82], [0.206, 8.277, 21.637], [8.779, 9.602, 19.225], [0.141, 3.236, 19.446], [3.703, 4.287, 23.209], [5.455, 1.622, 22.116], [9.052, 1.854, 20.005], [8.965, 6.61, 16.082], [7.208, 9.54, 23.221], [5.884, 2.199, 15.082], [1.955, 1.622, 22.11], [7.165, 8.394, 19.593], [1.96, 8.248, 23.587], [8.955, 2.998, 23.582], [0.202, 3.028, 21.625], [2.023, 5.987, 18.21], [5.516, 5.943, 18.089], [0.214, 8.55, 19.553], [0.408, 9.704, 17.817], [7.205, 3.031, 21.63], [7.207, 0.507, 21.832], [8.958, 8.249, 23.595], [7.288, 7.059, 18.076], [0.181, 7.179, 18.071], [7.205, 4.287, 23.214], [7.37, 2.891, 19.425], [3.778, 8.659, 19.506], [9.027, 7.117, 19.984], [8.961, 0.191, 23.642], [9.082, 5.992, 18.024], [1.824, 4.406, 19.733], [5.432, 6.335, 16.167], [3.492, 3.483, 15.711], [7.404, 1.621, 17.85], [3.715, 8.28, 21.636], [8.877, 9.794, 16.167], [8.958, 6.876, 22.123], [3.884, 8.058, 16.088], [1.851, 1.827, 19.961], [2.322, 9.063, 14.791], [8.893, 4.333, 19.282], [5.53, 6.961, 20.01], [7.6, 5.294, 11.782], [0.349, 3.454, 14.533], [0.025, 8.427, 13.612], [1.402, 3.124, 16.249], [5.79, 8.822, 15.085], [10.576, 8.208, 15.897], [2.003, 6.781, 16.342], [8.37, 7.256, 12.683], [2.116, 8.333, 12.593], [5.284, 2.632, 17.055], [7.032, 7.124, 14.848], [5.923, 0.114, 13.876], [0.415, 4.615, 17.688], [1.562, 0.857, 15.906], [8.668, 3.914, 12.978]]}, "notes_on_the_results": {"known_limit": "Where our DFT code holds a lanthanide's 4f shell in the core, it uses pslibrary's PAW files with an added f projector. That projector was set by agreement with VASP, so a repeat in VASP isn't wholly independent. "}, "run_times": ["melt and quench of 2 cells with the learned potential PET-MAD, 64 runs (164 atoms): 2,441 to 5,552 s each on 4 vCPUs (AMD EPYC, Intel Xeon).", "r²SCAN relaxation in our DFT code, 128 runs (164 atoms): 108 to 2,228 s each on 16 vCPUs (AMD EPYC, Intel Xeon).", "HSE06 single point in our DFT code, 4 runs (164 atoms): 458 to 1,429 s each on 16 vCPUs (AMD EPYC, Intel Xeon)."]}